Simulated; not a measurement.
{"formula": "Li3LaY2Te6", "space_group": "C2/m", "property": "effective masses", "method": {"name": "r²SCAN+rVV10 without spin–orbit coupling or phonons, as the bare bands' conductivity masses, averaged over each edge's carriers at 300 K", "program": "The DFT code and BoltzTraP2 26.3.1", "known_error": "In our tests against HSE06 with spin–orbit coupling, r²SCAN's mean masses were 8% off for the electrons of 12 semiconductors and 13% off for the holes of nine, which were mostly too light."}, "notes": ["A carrier's mass is the harmonic mean over directions.", "The distance to the next band is the least at one k-point, among the states within 0.1 eV of the edge.", "Spin–orbit coupling on its heavy atoms can change the masses markedly.", "Coordinates of k are in the reciprocal axes of the conventional cell.", "The remaining notes are on the crystal's structure and ground state.", "The gap in r²SCAN+rVV10 is typically 20 to 30% too narrow, by our tests.", "With spin–orbit coupling a gap in r²SCAN+rVV10 is usually too narrow, so it needn't be nearer the real one than the gap without."], "values": {"electron_mass_mₑ": 0.43, "electron_masses_by_direction_mₑ": {"at 4° from the normal to the ab plane": 0.48, "across that direction": 0.41}, "electron_density_of_states_mass_mₑ": 1.1, "effective_density_of_conduction_states_at_300_K_per_cm3": 2.9e+19, "conduction_bottom_at": "zone-boundary point k = (0, 1, 0)", "distance_to_the_next_conduction_band_eV": 0.33, "hole_mass_mₑ": 0.61, "hole_masses_by_direction_mₑ": {"normal to the ab plane": 0.28, "along a": 1.5, "along b": 1.6}, "hole_density_of_states_mass_mₑ": 1.4, "effective_density_of_valence_states_at_300_K_per_cm3": 4.2e+19, "valence_top_at": "Γ", "distance_to_the_next_valence_band_eV": 0.04}, "structure": {"cell": {"a": 7.614, "b": 13.191, "c": 7.471, "beta": 109.82}, "sites": [["Li", "2a", 0, 0, 0], ["Li", "4g", 0, 0.3335, 0], ["La", "2d", 0, 0.5, 0.5], ["Y", "4h", 0, 0.1665, 0.5], ["Te", "4i", 0.2415, 0, 0.7595], ["Te", "8j", 0.2418, 0.1725, 0.2425]], "relaxed_in": "r²SCAN+rVV10", "starting_structure": "a calculated one from the Alexandria database"}, "ground_state": {"method": "r²SCAN+rVV10", "program": "dft", "energy_above_hull_meV_per_atom": 14, "magnetic_order": "none"}, "run_times": {"this_property": ["r²SCAN+rVV10 single point with band energies, 6 runs (12 atoms, 3×3×3 k-mesh): from 6 s (bands at 55 k-points) to 58 s (bands at 293 k-points) on 16 vCPUs, summing to 2.1 min.", "BoltzTraP2, band interpolation and Boltzmann transport (12 atoms, 5 bands, 653 irreducible k-points): 41 s on 4 vCPUs (Intel Xeon).", "Together these used 36 vCPU-minutes."]}}